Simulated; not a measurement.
{"material": "Ag(111) on VC(001) (rock salt structure)", "family": "metal films on conducting carbides and nitrides", "design": {"metal": "Ag(111)", "substrate": "VC(001)"}, "interface": "Ag(111) on VC(001) (rock salt structure)", "metal_structure": "fcc", "model": "A clean film on a clean face, at 0 K. It is strained to a common cell with at least six of its atoms to a layer, and never to a smaller one or a multiple of that, even where the two lattices match, so it usually meets the face at many different sites. The work of adhesion is the work to part them, or twice the metal's surface energy if that is less. The contact angle follows from it by the Young–Dupré equation.", "method": "r²SCAN+rVV10 with PAW at 450 eV, in the DFT code. The learned potential PET-MAD searched for the face's reconstruction and the film's placing, and DFT relaxed the lowest that it found, with the ceramic's lower half held and the film's outer layers rigid. There is no dipole correction. Each material's crystal and surface energy, and an insulator's band edges, were calculated once beforehand, and aren't among this design's timed runs.", "check_against_measurements": {"summary": "The work of adhesion was compared with published wetting, mostly read at second hand (Samsonov 1980, Xiao 1996, Nicholas 1998, Frage 2002, and others). Nearly all is of liquid drops, whose works were divided by 0.78, the median ratio of the liquids' measured tensions to the calculated surface energies. Only six pairs on these crystals were scored, too few for a verdict. Changes between Ag, Cu, Co and Ni on TiN were 0.89 J/m² off, against 1.68 for predicting none. The one change of substrate was 2.7 J/m² off, against a single doubtful angle for Co on ZrN, so the least change is supported only for a change of metal. On TiN and TiC, Ag, Cu, Co and Sn came out 0.5 to 1.2 J/m² too high. Pairs that reacted in the laboratory or were disputed were left out, though some are allowed here, such as Co on TiC. The angle was not scored, and the height is unchecked. Those six are all on the rock salt structure. Two that were found later, Cu on Mo₂C and Ag on Ti₂SnC, were missed by 0.1 and 0.2 J/m². The second was calculated to wet fully, so its value is just twice silver's surface energy. The other structures are unchecked, as are films of Sb, Bi and compounds.", "properties": {"work of adhesion": {"bar": "missed, with an error in a change of 1.30 J/m² where at most 0.45 was allowed, on 4 independent changes where 8 were needed", "least_change_taken_as_resolved": "1.5 J/m²"}}}, "work_of_adhesion_J_per_m2": 1.67, "work_to_part_J_per_m2": 1.67, "work_to_part_before_sides_relax_J_per_m2": 1.73, "work_to_part_by_PET_MAD_J_per_m2": 1.01, "given_back_as_sides_relax_J_per_m2": {"film": 0.05, "ceramic": 0.01}, "contact_angle_degrees": 69, "metal_surface_energy_J_per_m2": 1.24, "ceramic_surface_energy_mean_of_both_faces_J_per_m2": 1.71, "first_layer_above_highest_ceramic_atom_angstrom": 2.4, "first_layer_to_nearest_ceramic_atom": {"Ag–C": {"least_angstrom": 2.36, "mean_angstrom": 2.67, "film_atoms": 12, "film_atoms_near_the_least": 7, "near_means_within_angstrom": 0.35}, "Ag–V": {"least_angstrom": 2.79, "mean_angstrom": 2.88, "film_atoms": 12, "film_atoms_near_the_least": 12, "near_means_within_angstrom": 0.35}}, "in_the_top_angstrom_of_a_cell_of_the_bare_face": "1 C and 1 V", "area_angstrom2": 85.6, "film_principal_strains": [0.0499, -0.055], "angle_as_laid_between_film_shortest_in_plane_bond_and_face_shortest_repeat_degrees": 14.0, "k_mesh": [3, 3, 1], "structure_relaxed_by_PET_MAD": {"cell_angstrom": [[-5.852, 5.852, 0.0], [-8.779, -5.852, 0.0], [0.0, 0.0, 26.862]], "elements": ["C", "C", "C", "C", "C", "C", "C", "C", "C", "C", "V", "V", "V", "V", "V", "V", "V", "V", "V", "V", "C", "C", "C", "C", "C", "C", "C", "C", "C", "C", "V", "V", "V", "V", "V", "V", "V", "V", "V", "V", "C", "C", "C", "C", "C", "C", "C", "C", "C", "C", "V", "V", "V", "V", "V", "V", "V", "V", "V", "V", "C", "C", "C", "C", "C", "C", "C", "C", "C", "C", "V", "V", "V", "V", "V", "V", "V", "V", "V", "V", "Ag", "Ag", "Ag", "Ag", "Ag", "Ag", "Ag", "Ag", "Ag", "Ag", "Ag", "Ag", "Ag", "Ag", "Ag", "Ag", "Ag", "Ag", "Ag", "Ag", "Ag", "Ag", "Ag", "Ag", "Ag", "Ag", "Ag", "Ag", "Ag", "Ag", "Ag", "Ag", "Ag", "Ag", "Ag", "Ag", "Ag", "Ag", "Ag", "Ag", "Ag", "Ag", "Ag", "Ag", "Ag", "Ag", "Ag", "Ag"], "positions_angstrom": [[-10.242, 1.463, 5.5], [-7.316, -1.464, 5.5], [-7.316, 1.463, 5.5], [-7.316, 4.389, 5.5], [-4.39, -1.464, 5.5], [-4.39, 1.463, 5.5], [-4.39, 4.389, 5.5], [-1.464, 1.463, 5.5], [-10.242, -1.464, 5.5], [-7.316, -4.39, 5.5], [-11.705, -0.0, 5.676], [-8.779, -2.926, 5.676], [-8.779, -0.0, 5.676], [-8.779, 2.926, 5.676], [-5.853, -2.926, 5.676], [-5.853, -0.0, 5.676], [-5.853, 2.926, 5.676], [-2.927, -0.0, 5.676], [-2.927, 2.926, 5.676], [-0.0, -0.0, 5.676], [-11.705, 0.0, 7.616], [-8.779, -2.926, 7.616], [-8.779, 0.0, 7.616], [-8.779, 2.926, 7.616], [-5.852, -2.926, 7.616], [-5.852, 0.0, 7.616], [-5.852, 2.926, 7.616], [-2.926, 0.0, 7.616], [-2.926, 2.926, 7.616], [-0.0, 0.0, 7.616], [-10.242, 1.463, 7.616], [-7.316, -1.463, 7.616], [-7.316, 1.463, 7.616], [-7.316, 4.389, 7.616], [-4.389, -1.463, 7.616], [-4.389, 1.463, 7.616], [-4.389, 4.389, 7.616], [-1.463, 1.463, 7.616], [-10.242, -1.463, 7.616], [-7.316, -4.389, 7.616], [-10.237, 1.462, 9.679], [-7.317, -1.467, 9.685], [-7.315, 1.464, 9.679], [-7.312, 4.394, 9.682], [-4.389, -1.469, 9.685], [-4.393, 1.454, 9.68], [-4.388, 4.385, 9.678], [-1.465, 1.464, 9.682], [-10.243, -1.466, 9.676], [-7.314, -4.39, 9.686], [-11.708, 0.002, 9.653], [-8.778, -2.926, 9.65], [-8.773, 0.002, 9.654], [-8.772, 2.936, 9.661], [-5.853, -2.925, 9.653], [-5.855, -0.006, 9.651], [-5.854, 2.927, 9.651], [-2.929, -0.002, 9.656], [-2.934, 2.917, 9.658], [0.0, 0.005, 9.646], [-11.701, -0.009, 11.832], [-8.786, -2.921, 11.856], [-8.778, 0.008, 11.83], [-8.763, 2.937, 11.835], [-5.848, -2.938, 11.862], [-5.861, -0.011, 11.84], [-5.849, 2.925, 11.828], [-2.93, -0.002, 11.842], [-2.937, 2.915, 11.827], [-5.846, 5.859, 11.851], [-10.233, 1.456, 11.622], [-7.318, -1.464, 11.63], [-7.31, 1.482, 11.627], [-7.294, 4.424, 11.635], [-4.39, -1.482, 11.639], [-4.411, 1.428, 11.632], [-4.391, 4.373, 11.62], [-1.466, 1.474, 11.628], [-10.246, -1.465, 11.616], [-7.317, -4.392, 11.629], [-18.668, -0.284, 14.274], [-16.048, 0.537, 14.339], [-13.42, 1.492, 14.456], [-19.628, -3.311, 14.206], [-16.961, -2.486, 14.178], [-14.21, -1.443, 14.311], [-11.484, -0.394, 14.124], [-17.579, -5.33, 14.141], [-20.66, 1.614, 14.282], [-17.907, 2.62, 14.13], [-15.197, 3.5, 14.21], [-21.33, -1.224, 14.413], [-20.376, -0.019, 16.697], [-17.709, 0.936, 16.633], [-15.061, 1.879, 16.684], [-21.159, -2.986, 16.682], [-18.505, -2.038, 16.578], [-15.84, -1.118, 16.627], [-13.121, -0.138, 16.668], [-19.231, -4.958, 16.538], [-16.544, -3.994, 16.578], [-13.804, -3.003, 16.635], [-16.972, 3.848, 16.54], [-23.102, -1.019, 16.625], [-22.102, 0.239, 19.009], [-19.42, 1.215, 19.009], [-16.738, 2.19, 19.009], [-14.055, 3.166, 19.009], [-20.152, -1.711, 19.009], [-17.469, -0.736, 19.009], [-14.787, 0.239, 19.009], [-12.104, 1.215, 19.009], [-18.201, -3.662, 19.009], [-15.518, -2.687, 19.009], [-12.836, -1.711, 19.009], [-10.154, -0.736, 19.009], [-19.014, -0.411, 21.362], [-16.331, 0.565, 21.362], [-13.649, 1.54, 21.362], [-19.745, -3.337, 21.362], [-17.063, -2.362, 21.362], [-14.38, -1.386, 21.362], [-11.698, -0.411, 21.362], [-17.794, -5.288, 21.362], [-20.964, 1.54, 21.362], [-18.282, 2.515, 21.362], [-15.6, 3.491, 21.362], [-21.696, -1.386, 21.362]]}, "structure_relaxed_by_DFT": {"cell_angstrom": [[-5.852, 5.852, 0.0], [-8.779, -5.852, 0.0], [0.0, 0.0, 26.862]], "elements": ["C", "C", "C", "C", "C", "C", "C", "C", "C", "C", "V", "V", "V", "V", "V", "V", "V", "V", "V", "V", "C", "C", "C", "C", "C", "C", "C", "C", "C", "C", "V", "V", "V", "V", "V", "V", "V", "V", "V", "V", "C", "C", "C", "C", "C", "C", "C", "C", "C", "C", "V", "V", "V", "V", "V", "V", "V", "V", "V", "V", "C", "C", "C", "C", "C", "C", "C", "C", "C", "C", "V", "V", "V", "V", "V", "V", "V", "V", "V", "V", "Ag", "Ag", "Ag", "Ag", "Ag", "Ag", "Ag", "Ag", "Ag", "Ag", "Ag", "Ag", "Ag", "Ag", "Ag", "Ag", "Ag", "Ag", "Ag", "Ag", "Ag", "Ag", "Ag", "Ag", "Ag", "Ag", "Ag", "Ag", "Ag", "Ag", "Ag", "Ag", "Ag", "Ag", "Ag", "Ag", "Ag", "Ag", "Ag", "Ag", "Ag", "Ag", "Ag", "Ag", "Ag", "Ag", "Ag", "Ag"], "positions_angstrom": [[-10.242, 1.463, 5.5], [-7.316, -1.464, 5.5], [-7.316, 1.463, 5.5], [-7.316, 4.389, 5.5], [-4.39, -1.464, 5.5], [-4.39, 1.463, 5.5], [-4.39, 4.389, 5.5], [-1.464, 1.463, 5.5], [-10.242, -1.464, 5.5], [-7.316, -4.39, 5.5], [-11.705, -0.0, 5.676], [-8.779, -2.926, 5.676], [-8.779, -0.0, 5.676], [-8.779, 2.926, 5.676], [-5.853, -2.926, 5.676], [-5.853, -0.0, 5.676], [-5.853, 2.926, 5.676], [-2.927, -0.0, 5.676], [-2.927, 2.926, 5.676], [-0.0, -0.0, 5.676], [-11.705, 0.0, 7.616], [-8.779, -2.926, 7.616], [-8.779, 0.0, 7.616], [-8.779, 2.926, 7.616], [-5.852, -2.926, 7.616], [-5.852, 0.0, 7.616], [-5.852, 2.926, 7.616], [-2.926, 0.0, 7.616], [-2.926, 2.926, 7.616], [0.0, 0.0, 7.616], [-10.242, 1.463, 7.616], [-7.316, -1.463, 7.616], [-7.316, 1.463, 7.616], [-7.316, 4.389, 7.616], [-4.389, -1.463, 7.616], [-4.389, 1.463, 7.616], [-4.389, 4.389, 7.616], [-1.463, 1.463, 7.616], [-10.242, -1.463, 7.616], [-7.316, -4.389, 7.616], [-10.239, 1.464, 9.697], [-7.319, -1.466, 9.705], [-7.316, 1.465, 9.702], [-7.312, 4.395, 9.707], [-4.39, -1.467, 9.708], [-4.392, 1.458, 9.705], [-4.387, 4.39, 9.699], [-1.465, 1.464, 9.704], [-10.243, -1.464, 9.694], [-7.313, -4.387, 9.705], [-11.703, 0.006, 9.626], [-8.78, -2.932, 9.628], [-8.779, -0.0, 9.626], [-8.78, 2.93, 9.633], [-5.85, -2.925, 9.631], [-5.85, -0.004, 9.636], [-5.851, 2.926, 9.634], [-2.929, -0.001, 9.637], [-2.928, 2.921, 9.628], [0.001, 0.005, 9.632], [-11.702, -0.007, 11.793], [-8.785, -2.919, 11.819], [-8.778, 0.008, 11.791], [-8.767, 2.934, 11.799], [-5.847, -2.934, 11.821], [-5.861, -0.005, 11.797], [-5.849, 2.926, 11.792], [-2.931, -0.001, 11.806], [-2.933, 2.919, 11.788], [-5.849, 5.856, 11.809], [-10.233, 1.456, 11.628], [-7.325, -1.464, 11.633], [-7.314, 1.477, 11.636], [-7.294, 4.415, 11.643], [-4.393, -1.48, 11.647], [-4.406, 1.441, 11.644], [-4.383, 4.383, 11.628], [-1.468, 1.475, 11.638], [-10.246, -1.462, 11.62], [-7.313, -4.39, 11.632], [-18.641, -0.312, 14.23], [-16.012, 0.54, 14.299], [-13.374, 1.501, 14.414], [-19.574, -3.314, 14.186], [-16.908, -2.476, 14.167], [-14.174, -1.445, 14.27], [-11.458, -0.41, 14.106], [-17.555, -5.336, 14.114], [-20.641, 1.586, 14.232], [-17.901, 2.592, 14.119], [-15.196, 3.48, 14.176], [-21.319, -1.26, 14.362], [-20.38, -0.027, 16.63], [-17.715, 0.936, 16.576], [-15.066, 1.879, 16.621], [-21.162, -2.985, 16.632], [-18.503, -2.034, 16.542], [-15.838, -1.114, 16.574], [-13.128, -0.131, 16.613], [-19.23, -4.955, 16.508], [-16.541, -4.004, 16.538], [-13.812, -3.006, 16.584], [-16.979, 3.852, 16.511], [-23.104, -1.027, 16.571], [-22.119, 0.25, 18.921], [-19.437, 1.226, 18.921], [-16.754, 2.201, 18.921], [-14.072, 3.177, 18.921], [-20.168, -1.7, 18.921], [-17.486, -0.725, 18.921], [-14.804, 0.25, 18.921], [-12.121, 1.226, 18.921], [-18.217, -3.651, 18.921], [-15.535, -2.676, 18.921], [-12.853, -1.7, 18.921], [-10.17, -0.725, 18.921], [-19.03, -0.4, 21.274], [-16.348, 0.576, 21.274], [-13.666, 1.551, 21.274], [-19.762, -3.326, 21.274], [-17.079, -2.35, 21.274], [-14.397, -1.375, 21.274], [-11.715, -0.4, 21.274], [-17.811, -5.277, 21.274], [-20.981, 1.551, 21.274], [-18.299, 2.526, 21.274], [-15.616, 3.502, 21.274], [-21.713, -1.375, 21.274]]}, "run_times": ["search of a film's placings with PET-MAD (128 atoms): 57 s on 16 vCPUs (AMD EPYC).", "r²SCAN+rVV10 relaxation of a slab, 5 runs (48 to 128 atoms): 88 to 317 s each on 16 vCPUs (AMD EPYC, Intel Xeon)."]}